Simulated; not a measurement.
{"material": "amorphous Ga₀.₈Y₀.₂O₁.₅ on 4H-SiC", "family": "amorphous insulators on GaN and silicon carbide", "design": {"channel": "4H-SiC", "host": "Ga", "guest": "Y", "share": 0.2, "nitrogen": 0}, "what": "one cell of amorphous Ga₀.₈Y₀.₂O₁.₅", "formula": "Ga37Y9O69", "method": "Quenched from the melt with the learned potential PET-MAD, which also gave the vibrations, and relaxed with its cell in r²SCAN (our DFT code). The gap with vibrations is from one snapshot, so its difference from the gap at rest is noisy. A gap is at Γ. It passes over one filled level for every 20 anions, and up to as many empty ones that are spread over fewer than ten atoms. The optical permittivity is from r²SCAN in VASP.", "check_against_measurements": {"summary": "Barriers for holes were compared with 18 photoemission values from three groups, mostly of simple oxides on GaN. A change of insulator within one group's values was 0.63 eV off, against 1.03 eV for predicting no change, but among the metal oxides alone it was hardly better than predicting no change. Barriers for electrons failed the same check (1.6 eV off, no better than no change), and oxynitrides, the interface's own dipole and the other properties are unchecked.", "properties": {"barrier for holes": {"bar": "missed, with an error in a change of 0.63 eV, where 0.5 was allowed and predicting no change gives 1.03", "least_change_taken_as_resolved": "0.65 eV"}}, "failed": {"barrier for electrons": "an error in a change of 1.63 eV, against a bar of 0.50 and 1.60 for predicting no change"}}, "known_limit": "Against 12 measured cases on GaN and SiC, ten of this method's conduction edges were within about 0.8 eV, as often high as low. MgO's was about 3 eV too low, and that of an oxide of Al and Ti 1.5 eV too high. So a change in the barrier for electrons between insulators was no better than predicting none.", "caveats": ["By our own rule, a cell is partly crystallised if its cations' strongest Bragg peak is over half a perfect crystal's. Glassy ones have 0.15 to 0.4 of it, and some lie between.", "The hybrid's gaps of these glasses can miss those of real films by about 2 eV either way. Silica's is 9.9 eV against a measured 8.9 (Afanas'ev and Stesmans, 2000), and MgO's barriers on GaN are 2.3 eV for holes and 0.1 for electrons, against a measured 1.2 and 2.8 (Supardan and colleagues, 2019)."], "quench_ps": 14.1, "partly_crystallised": false, "density_g_cm3": 5.095, "optical_permittivity_zz": 3.526, "gap_ev": {"r2scan": 2.862, "hse06": 3.973, "dielectric_dependent_pbe0": 5.041, "dielectric_dependent_pbe0_with_vibrations": 4.478}, "cations": {"Ga": {"anions_around": 4.486, "median_bond_angstrom": 1.879}, "Y": {"anions_around": 6.889, "median_bond_angstrom": 2.317}}, "largest_force_left_ev_angstrom": 0.051, "structure_from_learned_potential": {"lattice_angstrom": [[11.496, 0.0, 0.0], [0.0, 11.496, 0.0], [0.0, 0.0, 11.496]], "sites_fractional": [["O", 0.6551, 0.2082, 0.3863], ["O", 0.9983, 0.8159, 0.6889], ["O", 0.4388, 0.8715, 0.0582], ["O", 0.5754, 0.2629, 0.6544], ["Ga", 0.7303, 0.4731, 0.143], ["Ga", 0.3371, 0.0002, 0.7994], ["Ga", 0.5467, 0.1818, 0.8073], ["Ga", 0.0811, 0.678, 0.6609], ["O", 0.8527, 0.6389, 0.3568], ["Y", 0.017, 0.9776, 0.3066], ["O", 0.211, 0.9806, 0.6984], ["Ga", 0.7794, 0.9462, 0.5599], ["Y", 0.3857, 0.7647, 0.6262], ["O", 0.533, 0.7227, 0.4501], ["Ga", 0.7201, 0.9564, 0.1711], ["Ga", 0.8423, 0.7902, 0.736], ["Ga", 0.4863, 0.3366, 0.0735], ["O", 0.0335, 0.6336, 0.5142], ["O", 0.8308, 0.0372, 0.2502], ["Ga", 0.2495, 0.0113, 0.5428], ["O", 0.2726, 0.7018, 0.4798], ["Ga", 0.5888, 0.5999, 0.8173], ["O", 0.1314, 0.8229, 0.888], ["Ga", 0.7892, 0.1295, 0.3775], ["O", 0.1993, 0.5518, 0.2838], ["O", 0.7201, 0.5139, 0.7693], ["Ga", 0.3621, 0.3712, 0.8287], ["Y", 0.5112, 0.9068, 0.3614], ["O", 0.0794, 0.4231, 0.1323], ["O", 0.0617, 0.7732, 0.3138], ["O", 0.1082, 0.9637, 0.1235], ["O", 0.9971, 0.3305, 0.8796], ["O", 0.8085, 0.398, 0.0214], ["Ga", 0.7867, 0.48, 0.4045], ["O", 0.328, 0.8587, 0.2889], ["O", 0.3322, 0.1305, 0.1546], ["O", 0.9532, 0.7721, 0.0914], ["O", 0.4962, 0.4645, 0.7987], ["O", 0.1783, 0.4447, 0.5333], ["Ga", 0.2433, 0.552, 0.4357], ["Ga", 0.2009, 0.0848, 0.0749], ["Ga", 0.7322, 0.2623, 0.9917], ["O", 0.5784, 0.0283, 0.2047], ["Y", 0.8918, 0.5005, 0.8684], ["O", 0.0478, 0.5659, 0.9677], ["O", 0.6421, 0.5595, 0.281], ["O", 0.8536, 0.7002, 0.8633], ["O", 0.7704, 0.7649, 0.5939], ["Ga", 0.9466, 0.7442, 0.436], ["O", 0.9973, 0.0408, 0.8431], ["Ga", 0.5025, 0.6019, 0.3457], ["Ga", 0.3218, 0.4256, 0.2525], ["Y", 0.511, 0.1246, 0.544], ["O", 0.8242, 0.1117, 0.5433], ["O", 0.09, 0.1992, 0.0479], ["O", 0.1422, 0.1109, 0.2834], ["O", 0.0524, 0.2825, 0.6184], ["O", 0.8196, 0.4125, 0.2637], ["Ga", 0.7372, 0.6878, 0.2568], ["Ga", 0.0802, 0.9272, 0.778], ["O", 0.6346, 0.9775, 0.4966], ["Ga", 0.5545, 0.1877, 0.2661], ["O", 0.2294, 0.6821, 0.7124], ["Ga", 0.2134, 0.2911, 0.5896], ["O", 0.9415, 0.1914, 0.3732], ["O", 0.0087, 0.5412, 0.7176], ["O", 0.6218, 0.7171, 0.9212], ["O", 0.2374, 0.4441, 0.8941], ["Ga", 0.2919, 0.1626, 0.3157], ["O", 0.6755, 0.2783, 0.8444], ["O", 0.6112, 0.2239, 0.0932], ["O", 0.4396, 0.1072, 0.3633], ["Ga", 0.6475, 0.6647, 0.5598], ["Ga", 0.4631, 0.5714, 0.0727], ["O", 0.4053, 0.8535, 0.801], ["O", 0.2021, 0.7247, 0.0903], ["Ga", 0.932, 0.2334, 0.5293], ["O", 0.295, 0.0458, 0.944], ["O", 0.5443, 0.6764, 0.6824], ["O", 0.4427, 0.2619, 0.9277], ["O", 0.603, 0.0548, 0.8983], ["Ga", 0.1059, 0.4027, 0.9774], ["Ga", 0.8137, 0.7524, 0.0079], ["Y", 0.0523, 0.2749, 0.2374], ["Ga", 0.2068, 0.8062, 0.3801], ["Ga", 0.3403, 0.7822, 0.1508], ["Ga", 0.086, 0.8376, 0.0371], ["O", 0.3925, 0.9361, 0.5304], ["O", 0.4454, 0.0874, 0.7237], ["O", 0.3581, 0.4504, 0.0966], ["Y", 0.2151, 0.6398, 0.8983], ["Ga", 0.63, 0.3884, 0.7304], ["O", 0.2693, 0.1651, 0.5026], ["O", 0.6782, 0.518, 0.5141], ["Ga", 0.4824, 0.7936, 0.9256], ["O", 0.4018, 0.6517, 0.9498], ["O", 0.8321, 0.1378, 0.966], ["O", 0.6742, 0.8292, 0.2587], ["O", 0.7825, 0.9408, 0.7436], ["O", 0.7567, 0.9059, 0.0193], ["Ga", 0.7585, 0.0122, 0.8889], ["Y", 0.4694, 0.0633, 0.0414], ["O", 0.8948, 0.8948, 0.452], ["O", 0.4459, 0.6666, 0.2003], ["O", 0.586, 0.47, 0.0574], ["Ga", 0.9874, 0.1758, 0.9221], ["O", 0.2282, 0.3125, 0.3095], ["O", 0.3192, 0.2958, 0.7008], ["Ga", 0.0218, 0.4585, 0.5809], ["Y", 0.0534, 0.6093, 0.1716], ["O", 0.7803, 0.6309, 0.1108], ["O", 0.3935, 0.496, 0.3886], ["O", 0.4631, 0.3155, 0.2341], ["O", 0.1446, 0.9335, 0.4559], ["O", 0.8937, 0.3965, 0.5054]]}, "structure_after_r2scan": {"lattice_angstrom": [[10.993, 0.012, 0.385], [0.012, 11.642, 0.098], [0.385, 0.098, 11.434]], "sites_fractional": [["O", 0.6531, 0.2172, 0.3781], ["O", 0.0054, 0.8134, 0.6814], ["O", 0.4494, 0.867, 0.0551], ["O", 0.5902, 0.2686, 0.642], ["Ga", 0.7229, 0.4623, 0.1511], ["Ga", 0.3422, 0.0012, 0.8007], ["Ga", 0.5657, 0.1901, 0.7932], ["Ga", 0.0834, 0.6712, 0.663], ["O", 0.8603, 0.631, 0.354], ["Y", 0.0179, 0.9832, 0.311], ["O", 0.2089, 0.9904, 0.7058], ["Ga", 0.7824, 0.9657, 0.5747], ["Y", 0.3923, 0.7692, 0.6252], ["O", 0.5408, 0.716, 0.456], ["Ga", 0.7371, 0.9521, 0.1636], ["Ga", 0.8396, 0.7722, 0.7269], ["Ga", 0.448, 0.3154, 0.0824], ["O", 0.0457, 0.6331, 0.5125], ["O", 0.834, 0.036, 0.2517], ["Ga", 0.2512, 0.0189, 0.5457], ["O", 0.2776, 0.7143, 0.4789], ["Ga", 0.5828, 0.5963, 0.8242], ["O", 0.1249, 0.8254, 0.8907], ["Ga", 0.7719, 0.1104, 0.3916], ["O", 0.1776, 0.5579, 0.2936], ["O", 0.7273, 0.5229, 0.7697], ["Ga", 0.3697, 0.3686, 0.816], ["Y", 0.5156, 0.9139, 0.3579], ["O", 0.0753, 0.4238, 0.1358], ["O", 0.0579, 0.7846, 0.3227], ["O", 0.0999, 0.966, 0.1212], ["O", 0.0038, 0.3341, 0.8757], ["O", 0.8089, 0.3884, 0.0293], ["Ga", 0.7821, 0.47, 0.4066], ["O", 0.3327, 0.8644, 0.2852], ["O", 0.3469, 0.168, 0.1274], ["O", 0.9383, 0.7687, 0.1004], ["O", 0.4994, 0.4669, 0.7734], ["O", 0.1787, 0.4475, 0.5448], ["Ga", 0.215, 0.5718, 0.4461], ["Ga", 0.2014, 0.0923, 0.0834], ["Ga", 0.7223, 0.2674, 0.981], ["O", 0.5878, 0.0242, 0.1959], ["Y", 0.8858, 0.5019, 0.8798], ["O", 0.0476, 0.5655, 0.9725], ["O", 0.6443, 0.5519, 0.2976], ["O", 0.8733, 0.7, 0.8612], ["O", 0.8, 0.7166, 0.5836], ["Ga", 0.9334, 0.7414, 0.4506], ["O", 0.9678, 0.0384, 0.8374], ["Ga", 0.4918, 0.6058, 0.3499], ["Ga", 0.2953, 0.4351, 0.2689], ["Y", 0.4976, 0.1492, 0.5367], ["O", 0.8097, 0.1237, 0.5709], ["O", 0.0887, 0.2031, 0.0409], ["O", 0.1561, 0.1158, 0.2562], ["O", 0.0457, 0.2776, 0.624], ["O", 0.8262, 0.4053, 0.2655], ["Ga", 0.7435, 0.681, 0.2541], ["Ga", 0.0701, 0.9222, 0.7791], ["O", 0.6521, 0.999, 0.4761], ["Ga", 0.5588, 0.1865, 0.2573], ["O", 0.2344, 0.6777, 0.714], ["Ga", 0.2145, 0.2954, 0.5891], ["O", 0.9388, 0.1707, 0.3836], ["O", 0.0026, 0.5385, 0.7197], ["O", 0.6404, 0.7189, 0.918], ["O", 0.2466, 0.4483, 0.8916], ["Ga", 0.301, 0.1866, 0.3024], ["O", 0.6949, 0.2921, 0.8271], ["O", 0.5959, 0.2231, 0.0915], ["O", 0.4366, 0.0992, 0.3516], ["Ga", 0.6513, 0.6486, 0.5635], ["Ga", 0.4558, 0.5585, 0.0772], ["O", 0.4065, 0.852, 0.8034], ["O", 0.2034, 0.7258, 0.0902], ["Ga", 0.9268, 0.2304, 0.5325], ["O", 0.3005, 0.0391, 0.9507], ["O", 0.5537, 0.6878, 0.6922], ["O", 0.4481, 0.2645, 0.9158], ["O", 0.6248, 0.0653, 0.884], ["Ga", 0.1075, 0.403, 0.9788], ["Ga", 0.8023, 0.7469, 0.001], ["Y", 0.0298, 0.2748, 0.2333], ["Ga", 0.2037, 0.8183, 0.3872], ["Ga", 0.3422, 0.7816, 0.1527], ["Ga", 0.0801, 0.8373, 0.045], ["O", 0.3986, 0.9399, 0.5317], ["O", 0.4594, 0.0878, 0.7207], ["O", 0.3383, 0.4453, 0.1075], ["Y", 0.2195, 0.6419, 0.9007], ["Ga", 0.6458, 0.4036, 0.6975], ["O", 0.2777, 0.1712, 0.5034], ["O", 0.6707, 0.4942, 0.5358], ["Ga", 0.4933, 0.7927, 0.9205], ["O", 0.4227, 0.6391, 0.9409], ["O", 0.8285, 0.1436, 0.9791], ["O", 0.681, 0.8225, 0.2513], ["O", 0.7758, 0.9207, 0.7334], ["O", 0.7654, 0.9066, 0.0085], ["Ga", 0.7877, 0.0158, 0.8804], ["Y", 0.4847, 0.0569, 0.0313], ["O", 0.889, 0.8979, 0.4636], ["O", 0.4439, 0.6604, 0.1994], ["O", 0.5765, 0.453, 0.0722], ["Ga", 0.9848, 0.1819, 0.9213], ["O", 0.1981, 0.3168, 0.3236], ["O", 0.3279, 0.2907, 0.6914], ["Ga", 0.0143, 0.4474, 0.5925], ["Y", 0.0354, 0.6066, 0.1781], ["O", 0.7783, 0.6165, 0.1064], ["O", 0.3749, 0.5039, 0.3944], ["O", 0.4404, 0.308, 0.2573], ["O", 0.1453, 0.9503, 0.4581], ["O", 0.8942, 0.3914, 0.5032]]}, "run_times": ["r²SCAN and HSE06 on the channel's crystal in our DFT code (8 atoms): 8 s on 16 vCPUs (Intel Xeon).", "melt, quench and vibrations of the glass with PET-MAD, 6 runs (115 atoms): 2,628 to 3,649 s each on 4 vCPUs (AMD EPYC).", "r²SCAN relaxation of the glass in our DFT code, 6 runs (115 atoms): 201 to 495 s each on 16 vCPUs (AMD EPYC).", "levels of the glass in our DFT code, once with HSE06 and twice with dielectric-dependent PBE0, 6 runs (115 atoms): 337 to 720 s each on 16 vCPUs (AMD EPYC, Intel Xeon).", "melt and quench of the insulator on the channel with PET-MAD, 10 runs (290 atoms): 922 to 2,037 s each on 16 vCPUs (AMD EPYC, Intel Xeon).", "r²SCAN relaxation of the stack in our DFT code, 10 runs (386 atoms): 173 to 498 s each on 16 vCPUs (AMD EPYC, Intel Xeon)."]}